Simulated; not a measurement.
{"formula": "Sr2Pt", "space_group": "P-62m", "property": "plasma frequency and Fermi velocity", "method": {"name": "r²SCAN", "program": "The DFT code and BoltzTraP2 26.3.1", "known_error": "In our tests on 28 metals, its plasma frequencies missed the measured ones by 13% in the median and were mostly too high, most of all in the magnets Fe and FeSn, at 1.7 and 2.6 times the measured."}, "notes": ["BoltzTraP2 interpolated the bands from 176 irreducible k-points. The sums over the Fermi surface are at 300 K, without spin–orbit coupling. The plasma frequency is Drude's, unscreened. All electrons are taken to have one mean free path λ, which isn't calculated. Correlations that make electrons heavier are left out."], "values": {"plasma_frequency_eV": 1.59, "rms_fermi_velocity_1e5_m_per_s": 4.03, "resistivity_times_mean_free_path_1e-16_ohm_m2": 82.3, "lowest_plasma_frequency_eV": 1.53, "highest_plasma_frequency_eV": 1.62, "resistivity_times_mean_free_path_along_best_axis_1e-16_ohm_m2": 81.0, "resistivity_times_mean_free_path_along_worst_axis_1e-16_ohm_m2": 84.9}, "structure": {"cell": {"a": 8.269, "c": 4.695}, "sites": [["Sr", "3f", 0.4111, 0, 0], ["Sr", "3g", 0.7418, 0, 0.5], ["Pt", "1a", 0, 0, 0], ["Pt", "2d", "1/3", "2/3", 0.5]], "relaxed_in": "r²SCAN", "starting_structure": "a calculated one from the Alexandria database"}, "ground_state": {"method": "r²SCAN", "program": "dft", "energy_above_hull_meV_per_atom": 50, "magnetic_order": "none"}, "notes_on_the_results": {"notes": ["The plasma frequency is 1.62 eV in the ab plane and 1.53 along c, with a root mean square of 1.59. On their own k-mesh, these sums have 0.18 states per eV and atom at the Fermi level.", "The resistivity times λ is 81.0 × 10⁻¹⁶ Ω m² in the ab plane and 84.9 along c, with a harmonic mean of 82.3.", "The remaining notes are on the crystal's structure and ground state.", "The crystal lies 50 meV per atom above another structure of this formula, one from Alexandria in space group Fm-3m."]}, "run_times": {"this_property": ["r²SCAN single point with band energies (9 atoms, 225 k-points, bands at 42 k-points): 38 s on 4 vCPUs (Intel Xeon).", "r²SCAN single point with band energies, 4 runs (9 atoms, 225 k-points): from 7 s (bands at 80 k-points) to 28 s (bands at 320 k-points) on 16 vCPUs, summing to 87 s.", "BoltzTraP2, band interpolation and Boltzmann transport, 3 runs (9 atoms): from 2 s (6 bands, 42 irreducible k-points) to 3 s (7 bands, 176 irreducible k-points) on 4 vCPUs (Intel Xeon), summing to 8 s.", "Together these used 26 vCPU-minutes."]}}